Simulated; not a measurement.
{"formula": "Ca6InSi2", "space_group": "Immm", "property": "magnetic ground state among collinear orders", "method": {"name": "r²SCAN", "program": "dft", "known_error": "On metals with no moment on V to Ni or in an f shell in our tests, it told rightly whether a magnet has a net moment or is an antiferromagnet in 4 of 7, gave moments to 7 of 18 that have no magnetic order, and made weak magnets' moments several times too large. Its competing phases and elements may have used any of our builds. Put on one zero, their energies agreed within 0.13 meV per atom in nine of ten, but about one magnetic run in fifty ended in another state."}, "notes": ["The moments are spins alone, and a site's is that within a sphere whose radius is about 0.4 of its atom's shortest bond.", "A label such as Ca1 counts that element's sites, in the structure's order.", "The polarisation is averaged over about 0.1 eV."], "caution": "Some of these results are doubtful; see the notes after them.", "structure": {"cell": {"a": 9.985, "b": 9.899, "c": 10.849}, "sites": [["Ca", "8l", 0, 0.3132, 0.332], ["Ca", "8m", 0.1979, 0, 0.2465], ["Ca", "8n", 0.1823, 0.2803, 0], ["In", "2a", 0, 0, 0], ["In", "2c", 0.5, 0.5, 0], ["Si", "4e", 0.3355, 0, 0], ["Si", "4j", 0.5, 0, 0.3882]], "relaxed_in": "r²SCAN", "starting_structure": "a calculated one from the Alexandria database"}, "values": {"magnetic_order": "ferromagnetic", "kind_of_order_is_decided_in_this_method": false, "net_moment_μB_per_formula_unit": 1.52, "magnetisation_T": 0.066, "site_moments_μB": {"Ca1": 0.06, "Ca2": 0.07, "Ca3": 0.06}, "spin_polarisation_at_fermi_level_percent": 76, "list_of_orders": [{"order": "parallel spins", "energy_meV_per_magnetic_atom": -0.5}, {"order": "no moments", "energy_meV_per_magnetic_atom": 36}]}, "ground_state": {"method": "r²SCAN", "program": "dft", "energy_above_hull_meV_per_atom": 51}, "notes_on_the_results": {"notes": ["By their coarse meshes of k-points, the list's energies can be several meV off.", "The magnetic order is undecided, since a rougher run with opposed spins, which are slight within the atomic spheres, ended near or below parallel spins and wasn't followed up. The values are for the lowest of the other states. DFT often gives a metal weak moments that the real one lacks, so this one's may not be real.", "No state is clearly lower than this one, of those found from eight collinear starts. The list's distances and energies, per Ca, are from rougher runs with fewer k-points, on the structure relaxed from parallel spins. With the two compared states relaxed and with the full k-points, the best other state lies 35 meV per Ca higher. Most of the moment lies outside the spheres of the atoms that count as magnetic, so these energies aren't couplings between those atoms' spins. One rougher run, whose opposed spins are slight within the atomic spheres, ended 1.3 meV per Ca below parallel spins, and isn't counted among the other states. So parallel spins may lead by less or not at all."]}}